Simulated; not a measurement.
{"material": "amorphous Si₅₀Ca₂₇Al₂₃ oxide", "nominal_atomic_percent": {"Al": 8.8, "Ca": 10.33, "O": 61.76, "Si": 19.12}, "how_its_cells_were_made": "The learned potential PET-MAD-S 1.6 cooled 6 melts of about 99 atoms (starting temperature 3700 to 4300 K) at 81 to 95 K/ps, with its pressure corrected to DFT's, to 45% of their starting temperature, and then to 300 K in a few ps. VASP, in r²SCAN+rVV10 without spin, then relaxed each glass's atoms and volume at 0 K. Springs kept the hot anions from pairing. So fast a quench leaves more disorder than a real glass has, and the composition may really crystallise or unmix.", "cells": 6, "density": {"method": "The volume that VASP's r²SCAN+rVV10 gave after the learned potential's quench.", "known_error": "It was 4% from the measured density (root mean square) in 45 oxide glasses and dense films.", "g_per_cm3": 2.65}, "thermal_conductivity": {"method": "Calculated by the harmonic theory of Allen and Feldman, in r²SCAN+rVV10 without spin, by our plane-wave PAW DFT code. That relaxed each cell's atoms again at its volume, to 0.003 eV/Å, and found its force constants by perturbation theory, at 500 eV and Γ. They were interpolated to 4×4×4 wavevectors, with the long-ranged forces of the Born charges. A mode's diffusivity sums its couplings to the others by the heat flux, and we gave that sum's delta function a Gaussian's standard deviation of 1.3 to 1.4 meV, which is four spacings of the lower half of the modes. The modes have Bose–Einstein statistics, and the structure is frozen at every temperature. Anharmonicity, the long free paths of sound waves, any electrons' heat and a film's interfaces are left out.", "known_error": "It usually reads low, and it failed its check on films. For about 55 bulk oxide glasses at room temperature, it gave a median 0.8 of the measured value, and 0.65 to 1.1 for eight in ten. About a quarter of those were measured as diffusivities, which we multiplied by our own heat capacities. For 19 oxide and nitride films the median was 0.8 too, but that range was 0.5 to 1.6, and it predicted the changes between one laboratory's films no better than assuming none. In–Zn and In–Ga–Zn oxides read 0.45 to 0.75, and no oxide of Hf or Zr could be checked. Other temperatures are nearly unchecked, and the cold values can be much lower still, as Si₃N₄'s was at 100 K.", "numerical_tests": "In tests on three to fourteen oxide cells each, other k-points, a higher cutoff or HSE06 moved the value at 300 K by under 2%. Twice the atoms moved Al₂O₃'s by 2%, and SiO₂'s by −1 ± 8%. VASP's force constants, with our own sum, agreed within 3% in two cells.", "at_300_k_w_per_m_k": 0.883, "its_standard_error_over_the_cells": 0.01, "by_cell_at_300_k_w_per_m_k": {"1": 0.852, "2": 0.886, "3": 0.844, "4": 0.912, "5": 0.883, "6": 0.921}, "thermal_diffusivity_at_300_k_mm2_per_s": 0.448, "by_temperature_w_per_m_k": {"100 K": 0.454, "150 K": 0.627, "200 K": 0.743, "250 K": 0.824, "300 K": 0.883, "400 K": 0.962, "500 K": 1.01, "600 K": 1.04}}, "minimum_thermal_conductivity": {"method": "Cahill and Pohl's formula, for comparison, with the speeds of sound from Voigt's averages of VASP's r²SCAN+rVV10 elastic constants. For those a learned potential proposed how the ions follow a strain.", "known_error": "For about 75 oxides and nitrides, the value at 300 K was a median 1.0 times the measured one, and 0.7 to 1.6 for eight in ten. Such cells' Young's moduli average about a fifth under the measured ones, so the speeds are probably a tenth low.", "longitudinal_and_transverse_speeds_km_per_s": [5.96, 3.42], "at_300_k_w_per_m_k": 1.1, "at_high_temperature_w_per_m_k": 1.2}, "thermodynamics": {"method": "Our harmonic sums over the same r²SCAN+rVV10 modes of our DFT code, at constant volume.", "known_error": "They weren't checked against measurements. They leave out anharmonicity, expansion, the glass transition and the configurational entropy.", "heat_capacity_j_per_g_k": {"100 K": 0.282, "150 K": 0.436, "200 K": 0.561, "250 K": 0.661, "300 K": 0.743, "400 K": 0.862, "500 K": 0.939, "600 K": 0.991}, "vibrational_entropy_at_300_k_j_per_k_and_mole_of_atoms": 15.9, "zero_point_energy_mev_per_atom": 91.4}, "vibrations": {"method": "Our sums over the same harmonic r²SCAN+rVV10 modes and Allen–Feldman diffusivities of our DFT code, with the cells pooled. A participation ratio is 1 where all atoms share a mode's energy equally.", "known_error": "They weren't checked against measurements. In four cells of various glasses, VASP's wavenumbers agreed within about 5 cm⁻¹ (root mean square). So small a cell describes the lowest band poorly, and overstates a localised mode's participation ratio.", "columns": ["per cent of the modes", "their mean diffusivity in mm²/s", "per cent of the conductivity at 300 K", "their mean participation ratio at Γ", "per cent of the infrared intensity at Γ, by the Born charges of every cell"], "by_wavenumber_per_cm": {"0 to 100": [6.2, 0.833, 17.5, 0.38, 0.6], "100 to 200": [14.8, 0.616, 30.1, 0.4, 2.7], "200 to 300": [14.5, 0.486, 21.6, 0.44, 4.6], "300 to 400": [13.1, 0.379, 13.7, 0.46, 7.5], "400 to 500": [11.5, 0.306, 8.4, 0.41, 10.3], "500 to 600": [6.9, 0.216, 3.0, 0.34, 4.6], "600 to 700": [6.2, 0.23, 2.3, 0.29, 5.5], "700 to 800": [5.8, 0.17, 1.3, 0.22, 6.5], "800 to 900": [3.5, 0.078, 0.3, 0.09, 9.3], "900 to 1000": [6.8, 0.136, 0.7, 0.14, 22.1], "1000 to 1100": [7.3, 0.208, 0.9, 0.17, 19.1], "1100 to 1200": [3.2, 0.21, 0.3, 0.11, 6.4], "1200 to 1300": [0.3, 0.099, 0.0, 0.03, 0.6]}}, "dielectric_response": {"method": "Perturbation theory in r²SCAN+rVV10 by our DFT code, on a shifted 2×2×2 mesh, with the ions' part from the harmonic modes at Γ. One soft mode can dominate that part in a cell, so these are medians over every cell.", "known_error": "These weren't themselves checked against measurements. In 356 oxide cells both constants were a median 2% above those of a method in VASP, whose static constant erred by about 25% against measured oxides. That one was 1.6 to 1.8 times too high for five of nine films with much La or Zr, and only 0.4 to 0.6 of the four highest measured constants, those of Nb₂O₅, SrTa₂O₆, LaLuO₃ and a bismuth borate.", "electronic_dielectric_constant": 2.51, "static_dielectric_constant": 7.13, "mean_born_charges_e": {"Al": 2.64, "Ca": 2.35, "O": -1.73, "Si": 3.1}}, "run_times": ["r²SCAN+rVV10 relaxation, perturbation theory with a field and Allen–Feldman sums in our DFT code, 6 runs (97 to 102 atoms): 370 to 482 s each on 16 vCPUs (AMD EPYC)."]}